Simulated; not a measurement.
{"formula": "ThOSe", "space_group": "P4/nmm", "property": "refractive index and optical absorption", "method": {"name": "r²SCAN by independent particles, moved to HSE06's gap, without excitons, local fields, phonons or spin–orbit coupling", "program": "dft", "known_error": "In our tests on 54 crystals with direct gaps over 1.2 eV, it missed the refractive index measured below the gap by 3% on average, while Abbe numbers were about a quarter too high, and absorption near the edge was often only half the measured."}, "notes": ["The onsets share the error of HSE06's gap. In our tests on 150 semiconductors to which it gave 1 to 4 eV, HSE06 missed the measured gap by 0.3 eV on average, and was up to about 1 eV too narrow in ionic ones.", "The remaining notes are on the crystal's structure and ground state.", "The gap in r²SCAN is typically 20 to 30% too narrow, by our tests.", "With spin–orbit coupling a gap in r²SCAN is usually too narrow, so it needn't be nearer the real one than the gap without."], "caution": "Some of these results are doubtful; see the notes after them.", "values": {"refractive_index_at_long_wavelengths": 2.68, "electronic_permittivity": 7.21, "refractive_index_at_589_nm": 2.88, "refractive_index_at_589_nm_by_polarisation": {"across c": 2.94, "along c": 2.76}, "birefringence_at_long_wavelengths": 0.11, "birefringence_at_589_nm": 0.18, "abbe_number": null, "onset_of_direct_absorption_at_1_per_μm_eV": 2.7, "onset_above_band_gap_eV": 1.09, "onset_of_direct_absorption_at_10_per_μm_eV": 3.59, "direct_absorption_at_589_nm_per_μm": 0.12, "efficiency_of_an_ideal_solar_cell_0.5_μm_thick_by_direct_absorption_percent": 7.8}, "structure": {"origin_choice": 2, "cell": {"a": 4.038, "c": 7.071}, "sites": [["Th", "2c", 0.25, 0.25, 0.1876], ["O", "2a", 0.75, 0.25, 0], ["Se", "2c", 0.25, 0.25, 0.6384]], "relaxed_in": "r²SCAN", "starting_structure": "a measured one from the Crystallography Open Database"}, "ground_state": {"method": "r²SCAN", "program": "dft", "energy_above_hull_meV_per_atom": 0, "magnetic_order": "none"}, "notes_on_the_results": {"notes": ["Every transition is moved up by 0.38 eV, which makes the least direct gap 1.61 eV, as in HSE06. That is also its band gap.", "The transition across r²SCAN's least direct gap, at Γ, is forbidden or nearly so: its Kane energy 2|p|²/m is under 0.01 eV. The first transition at that point whose mean Kane energy is 1 eV or more lies 1.12 eV higher.", "Direct absorption that is under 1 per μm, but can still matter in a thick piece, begins at the least direct gap of 1.61 eV.", "Some polarisation reaches 1 per μm at 2.60 eV, and at 3.55 eV all of them do, a spread of 0.95 eV. By axis, it is first reached at 2.60 eV across c and 3.55 eV along c.", "Up to 9 eV, the mean ε₂, smoothed, has peaks of 11 at 5.0 eV and 11 at 7.2 eV.", "Light of 589 nm lies above the direct gap, so the index there is the real part of a complex one, which we haven't tested and which can change fast with the wavelength. The mean index rises by 0.1886 from 656 to 486 nm, for an Abbe number of 10.0, which doesn't count, since the crystal absorbs at or near those wavelengths.", "Sunlight (AM1.5G) offers 25.2 mA/cm² above the band gap of 1.61 eV, of which a film 500 nm thick on a mirror, with no reflection at its front, absorbs 6.6. With only the radiative loss of a perfect absorber with that gap, a film's efficiency would be 7.8%.", "Spin–orbit coupling, which is left out, narrows the least direct gap by 0.25 eV, and may move the onsets by as much. The absorption at 589 nm could then be much stronger."]}, "run_times": {"this_property": ["HSE06 single point (6 atoms, 128 k-points): 13 s on 16 vCPUs (AMD EPYC).", "r²SCAN single point with independent-particle optics, 2 runs (6 atoms, 150 k-points): 7 s (1 k-point for the optics, 34 empty bands) and 81 s (48 empty bands) on 4 vCPUs (AMD EPYC).", "Together these used 9.3 vCPU-minutes."]}}